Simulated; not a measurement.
{"formula": "La2Rh4BiSb3", "space_group": "P-4m2", "property": "magnetic ground state among collinear orders", "method": {"name": "r²SCAN", "program": "dft", "known_error": "On metals with no moment on V to Ni or in an f shell in our tests, it told rightly whether a magnet has a net moment or is an antiferromagnet in 4 of 7, gave moments to 7 of 18 that have no magnetic order, and made weak magnets' moments several times too large. Its competing phases and elements may have used any of our builds. Put on one zero, their energies agreed within 0.13 meV per atom in nine of ten, but about one magnetic run in fifty ended in another state."}, "notes": ["The moments are spins alone, and a site's is that within a sphere whose radius is about 0.4 of its atom's shortest bond.", "A label such as Rh1 counts that element's sites, in the structure's order.", "The values with spin–orbit coupling rest on a further run, with no atom moved and the spins started along c. All the others leave it out.", "The polarisation is averaged over about 0.1 eV.", "The magnetic orders were compared without spin–orbit coupling, which is strong on Rh, and can change which is lowest."], "caution": "Some of these results are doubtful; see the notes after them.", "structure": {"cell": {"a": 4.581, "c": 10.605}, "sites": [["La", "2g", 0, 0.5, 0.2417], ["Rh", "1a", 0, 0, 0], ["Rh", "1b", 0.5, 0.5, 0], ["Rh", "2g", 0, 0.5, 0.6297], ["Bi", "1c", 0.5, 0.5, 0.5], ["Sb", "1d", 0, 0, 0.5], ["Sb", "2g", 0, 0.5, 0.8718]], "relaxed_in": "r²SCAN", "starting_structure": "a calculated one from the Alexandria database"}, "values": {"magnetic_order": "ferromagnetic", "kind_of_order_is_decided_in_this_method": false, "net_moment_μB_per_formula_unit": 0.94, "magnetisation_T": 0.049, "site_moments_μB": {"Rh1": 0.42, "Rh2": 0.42}, "spin_polarisation_at_fermi_level_percent": 0, "with_spin_orbit": {"sizes_of_spin_moments_μB": {"Rh": {"from": 0.0, "to": 0.39}}, "net_spin_moment_μB_per_formula_unit": 0.84}, "without_it_on_the_same_k_points": {"sizes_of_spin_moments_μB": {"Rh": {"from": 0.0, "to": 0.4}}, "net_spin_moment_μB_per_formula_unit": 0.86}, "list_of_orders": [{"order": "parallel spins", "energy_meV_per_magnetic_atom": 0}, {"order": "spins opposed in none of the Rh1–Rh2 pairs at 3.23 Å and all of the Rh1–Rh1 pairs at 10.64 Å", "energy_meV_per_magnetic_atom": 3.0}, {"order": "spins opposed in 1/4 of the Rh1–Rh2 pairs at 3.23 Å and none of the Rh1–Rh1 pairs at 10.64 Å (0.2 μB on Rh)", "energy_meV_per_magnetic_atom": 16.4}]}, "ground_state": {"method": "r²SCAN", "program": "dft", "energy_above_hull_meV_per_atom": 16}, "notes_on_the_results": {"notes": ["By their coarse meshes of k-points, the list's energies can be several meV off.", "The magnetic order is undecided, since the lowest states are too close to rank with confidence. One of them has opposed spins and no net moment, and the values are for another. DFT often gives a metal weak moments that the real one lacks, so this one's may not be real.", "This is the lowest state found from 11 collinear starts. The list's distances and energies, per magnetic atom, are from rougher runs with fewer k-points, on the structure relaxed from parallel spins. With the two compared states relaxed and with the full k-points, the best other state lies 0.5 meV per magnetic atom higher. The list leaves out further states, from +18.4 up. The atoms that count as magnetic here are half of the Rh."]}}